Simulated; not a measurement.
{"material": "amorphous SiO₂/largely crystalline HfO₂ with an oxide layer of 50% Be and 50% C, at 3.6×10¹⁴ cations/cm²", "family": "thinner and thicker dipole layers between amorphous silica and largely crystalline hafnia", "design": {"dopant": "Be", "codopant": "C", "share": 50, "cations": 4}, "added_cations_1e14_per_cm2": {"Be": 1.81, "C": 1.81}, "method": "Learned potentials made this structure. NEP89 quenched the two films, and PET-MAD relaxed them, and then, with every mass set to 25 u, melted the middle of the stack at 5000 K, held it at 3200 K for 4.5 ps, cooled it to 1400 K in 9 ps and then to 100 K, and relaxed it. r²SCAN at 500 eV (PAW, Γ point, dipole correction) then relaxed it for up to 12 steps, towards 0.12 eV/Å. Atoms tagged 0 stayed where the potentials put them, and those tagged 2 moved as one body. The undoped stacks' and crystalline oxides' values were calculated beforehand in the DFT code, with the same PAW files. A threshold shift is the vacuum step of a blank, which is the same stack with a layer of HfO₂, less this stack's. In trials with C alone, at eight cations a cell, no chain of bonds joined the silica to the hafnia in 12 of 16 cells. The shift of such a cell is that of two separate faces with the oxide between them, and not of a bonded gate stack. About half of the carbon was free CO₂. The blank's layer has as many cations as this one. What HSE06 adds to the blank is taken from a blank with eight. No cell was tested for whether bonds still join the silica to the hafnia.", "check_against_measurements": "At this dose the method failed its check. With La, Al and Y, mean shifts from the blank were 0.165 V off, where predicting no shift gives 0.166, though the three came out in the measured order. From the stack with no layer, which wasn't the check's zero, they were 0.05 V off. The measured values were interpolated or scaled from other doses, and the other elements and quantities are unchecked at this one. No measured shift was compared for Be. No measured shift was compared for C.", "limits": "There is no silicon channel, gate metal or fixed charge, and the layer was put at the interface by hand. The potentials have no explicit long-range electrostatics. PET-MAD's energies favour large dipoles more than r²SCAN's do, so it probably exaggerates differences between layers. The slab's free faces can set its gap. The melt's height is fixed by an assumed volume for each oxide, which the added thickness mostly repeats.", "note": "This is one small glass. Its step scatters from glass to glass by 0.6 to 1.2 V, depending on the layer, so only the mean of many is a prediction. A state's shares are as the DFT code divides it among the atoms, and another division would give other shares.", "zero_of_the_shifts": "The blank only adds HfO₂ to HfO₂, which should shift nothing, yet its vacuum step lies 0.21 ± 0.05 V from that of the stack with no layer, for an unknown cause. So the zero of these shifts is unsure by about that much, and those from the blank were mostly more negative than the measured ones. This layer's mean shift is negative from the blank and positive from the stack with no layer, so the calculation doesn't show which way it moves a threshold.", "threshold_shift_of_all_cells_V": {"mean": -0.078, "standard_error": 0.097, "cells": 120, "mean_from_the_stack_with_no_layer": 0.145}, "r2SCAN": {"vacuum_step_hafnia_less_silica_eV": -0.112, "slab_gap_eV": 4.237, "highest_filled_state_shares": {"Si": 0.0, "O": 0.95, "Hf": 0.05, "Be": 0.0, "C": 0.0}, "lowest_empty_state_shares": {"Si": 0.36, "O": 0.62, "Hf": 0.01, "Be": 0.0, "C": 0.0}, "threshold_shift_V": -1.222, "largest_force_left_eV_per_angstrom": 0.11, "dopants": {"Be": {"effective_coordination_number": 2.91, "oxygen_bond_angstrom": 1.586, "share_of_its_oxygens_on_Si": 0.17, "share_of_its_oxygens_on_Hf": 0.83}, "C": {"effective_coordination_number": 2.0, "oxygen_bond_angstrom": 1.16, "share_of_its_oxygens_on_Si": 0.0, "share_of_its_oxygens_on_Hf": 0.0}}, "Si_O_Si_bridges": 46, "oxygens_on_one_Si": 4, "O_O_bonds": 0}, "structure_from_the_learned_potentials": {"cell_angstrom": [10.5, 10.5, 28.0], "elements": "Si O O Si Si O O O O Si O O O Si O Si O Si O O O O Si O Si Si Si Si O O Si O O O Si Si Si Si O O O O Si O O O Si O O O O O O O O Si O O O O O O O O O Si O Si O Si O Si O O O Hf O O Hf O Hf Hf Hf O O Hf Hf O Hf O O O Hf O Hf O O O O O Hf Hf O O Hf O Hf O O O O O O Hf Hf O O Hf O O O O O Hf O Hf O O O Hf O Hf O O O Hf Hf O O Hf O O O O Be O C O O O O C O Be", "tags": "0111101011101010110111000111001100110100100001010011111111011110001000012122112121212112222112111121222122111121111221221211222222122112121121211111111111", "positions_angstrom": [[6.169, 8.598, 8.541], [0.778, 0.15, 11.596], [9.547, 3.129, 9.818], [9.983, 10.003, 10.947], [9.685, 5.381, 13.695], [3.147, 6.063, 6.782], [3.22, 5.244, 10.475], [7.966, 6.501, 6.038], [5.584, 8.112, 9.988], [8.352, 7.78, 12.217], [3.032, 10.055, 13.846], [3.481, 0.656, 8.201], [8.495, 9.212, 15.117], [1.668, 5.991, 7.472], [6.802, 8.127, 12.473], [1.436, 3.488, 6.172], [0.471, 9.765, 14.487], [1.486, 1.509, 12.154], [7.749, 8.847, 8.732], [0.772, 5.743, 13.823], [5.1, 1.244, 10.205], [1.78, 6.985, 11.744], [9.06, 3.06, 6.518], [9.16, 4.525, 7.163], [2.323, 1.757, 8.389], [10.248, 3.896, 11.073], [4.19, 5.002, 11.732], [1.824, 6.037, 10.423], [2.502, 4.258, 5.159], [5.231, 5.897, 5.382], [8.898, 7.912, 9.38], [9.408, 4.454, 12.357], [0.892, 1.212, 8.91], [1.892, 6.64, 8.951], [5.495, 7.692, 11.551], [1.749, 0.229, 14.57], [6.396, 6.218, 6.525], [3.856, 8.685, 13.835], [6.425, 4.864, 7.463], [9.197, 1.808, 7.552], [8.878, 6.833, 13.408], [5.918, 7.503, 7.381], [6.14, 3.351, 6.886], [2.119, 2.193, 6.836], [5.834, 2.175, 7.955], [3.022, 2.764, 9.478], [3.899, 4.96, 5.809], [8.089, 6.774, 16.793], [10.445, 3.09, 5.578], [4.702, 3.563, 6.137], [7.281, 3.96, 17.311], [3.019, 1.431, 11.711], [0.483, 5.164, 10.437], [0.85, 2.858, 11.595], [5.402, 6.07, 11.689], [3.969, 2.274, 10.745], [4.706, 3.482, 11.543], [9.183, 0.624, 10.081], [7.493, 2.953, 6.003], [3.264, 5.2, 13.057], [8.434, 7.156, 10.749], [10.175, 8.787, 9.887], [1.331, 1.569, 13.738], [9.209, 6.753, 8.369], [0.376, 6.528, 6.551], [5.028, 0.92, 8.62], [9.217, 9.232, 12.302], [9.854, 1.72, 9.034], [5.696, 10.062, 8.12], [9.309, 6.097, 6.921], [1.32, 4.409, 7.532], [2.135, 6.383, 13.244], [7.318, 10.142, 21.023], [3.63, 6.112, 17.056], [2.064, 2.407, 22.788], [5.568, 3.778, 21.313], [10.375, 0.656, 17.725], [5.831, 3.272, 15.14], [3.82, 6.362, 22.416], [1.961, 8.754, 19.27], [2.068, 3.777, 21.315], [3.878, 2.275, 18.694], [9.067, 9.028, 21.316], [5.648, 8.892, 19.221], [5.57, 5.216, 22.839], [7.187, 2.42, 18.68], [0.293, 7.327, 18.712], [7.316, 7.616, 20.832], [0.32, 6.363, 22.416], [0.315, 7.615, 20.831], [9.068, 7.658, 22.789], [5.673, 6.331, 18.495], [1.865, 9.977, 17.582], [5.569, 10.467, 22.838], [2.072, 4.906, 17.57], [2.226, 1.087, 18.768], [9.004, 8.76, 19.042], [9.074, 6.106, 18.944], [2.065, 7.657, 22.791], [8.492, 1.908, 13.424], [2.067, 9.027, 21.317], [7.319, 6.363, 22.415], [3.812, 7.615, 20.832], [6.903, 8.928, 17.171], [0.318, 1.114, 22.413], [0.318, 10.141, 21.025], [0.421, 2.292, 18.686], [5.51, 3.518, 19.215], [0.446, 6.062, 17.083], [0.386, 3.594, 17.192], [0.314, 2.365, 20.829], [3.519, 8.918, 17.272], [9.072, 3.194, 19.114], [9.166, 4.96, 17.108], [7.386, 7.401, 18.681], [9.068, 10.466, 22.839], [3.811, 2.365, 20.83], [6.848, 7.861, 15.434], [0.319, 4.892, 21.026], [2.068, 10.466, 22.84], [2.087, 3.594, 19.183], [5.565, 2.408, 22.785], [2.084, 6.286, 19.025], [3.811, 7.544, 18.604], [2.07, 5.215, 22.841], [3.818, 1.114, 22.414], [9.065, 2.408, 22.785], [3.818, 4.892, 21.026], [5.565, 7.658, 22.787], [9.068, 3.779, 21.313], [5.946, 6.08, 15.467], [7.318, 1.115, 22.412], [3.817, 10.141, 21.026], [4.031, 2.227, 14.133], [3.782, 3.574, 17.12], [5.567, 9.029, 21.315], [5.399, 4.991, 16.978], [7.313, 2.367, 20.829], [7.716, 0.55, 18.173], [9.0, 9.793, 17.19], [9.069, 5.217, 22.839], [0.281, 8.707, 17.198], [7.319, 4.894, 21.023], [5.361, 1.039, 18.277], [9.62, 9.389, 14.105], [2.774, 7.5, 14.194], [8.604, 1.858, 14.576], [9.152, 4.773, 15.057], [8.708, 1.741, 15.722], [2.17, 0.672, 16.03], [4.267, 8.425, 12.258], [4.92, 2.747, 14.634], [5.189, 8.702, 14.724], [6.188, 10.131, 18.237]]}, "structure_after_r2SCAN": {"cell_angstrom": [10.5, 10.5, 28.0], "elements": "Si O O Si Si O O O O Si O O O Si O Si O Si O O O O Si O Si Si Si Si O O Si O O O Si Si Si Si O O O O Si O O O Si O O O O O O O O Si O O O O O O O O O Si O Si O Si O Si O O O Hf O O Hf O Hf Hf Hf O O Hf Hf O Hf O O O Hf O Hf O O O O O Hf Hf O O Hf O Hf O O O O O O Hf Hf O O Hf O O O O O Hf O Hf O O O Hf O Hf O O O Hf Hf O O Hf O O O O Be O C O O O O C O Be", "tags": "0111101011101010110111000111001100110100100001010011111111011110001000012122112121212112222112111121222122111121111221221211222222122112121121211111111111", "positions_angstrom": [[6.169, 8.598, 8.541], [0.756, 0.106, 11.573], [9.505, 3.119, 9.804], [9.945, 9.979, 10.944], [9.628, 5.332, 13.684], [3.147, 6.063, 6.782], [3.205, 5.227, 10.464], [7.966, 6.501, 6.038], [5.578, 8.107, 9.982], [8.309, 7.754, 12.2], [2.9, 10.004, 13.784], [3.481, 0.656, 8.201], [8.344, 9.116, 15.103], [1.668, 5.991, 7.472], [6.755, 8.07, 12.476], [1.436, 3.488, 6.172], [0.355, 9.715, 14.456], [1.448, 1.466, 12.143], [7.749, 8.847, 8.732], [0.73, 5.632, 13.821], [5.09, 1.238, 10.204], [1.715, 6.929, 11.744], [9.06, 3.06, 6.518], [9.16, 4.525, 7.163], [2.323, 1.757, 8.389], [10.221, 3.865, 11.063], [4.163, 4.978, 11.729], [1.799, 6.003, 10.413], [2.502, 4.258, 5.159], [5.231, 5.897, 5.382], [8.886, 7.901, 9.384], [9.368, 4.408, 12.336], [0.892, 1.212, 8.91], [1.892, 6.64, 8.951], [5.453, 7.662, 11.542], [1.634, 0.174, 14.55], [6.396, 6.218, 6.525], [3.746, 8.647, 13.796], [6.425, 4.864, 7.463], [9.197, 1.808, 7.552], [8.899, 6.809, 13.354], [5.918, 7.503, 7.381], [6.14, 3.351, 6.886], [2.119, 2.193, 6.836], [5.834, 2.175, 7.955], [3.024, 2.76, 9.474], [3.899, 4.96, 5.809], [7.892, 6.719, 16.792], [10.445, 3.09, 5.578], [4.702, 3.563, 6.137], [7.066, 3.892, 17.289], [2.985, 1.396, 11.697], [0.471, 5.115, 10.402], [0.823, 2.812, 11.556], [5.38, 6.038, 11.666], [3.946, 2.249, 10.754], [4.672, 3.454, 11.561], [9.175, 0.608, 10.058], [7.493, 2.953, 6.003], [3.228, 5.166, 13.045], [8.387, 7.136, 10.728], [10.165, 8.765, 9.884], [1.242, 1.526, 13.718], [9.209, 6.753, 8.369], [0.376, 6.528, 6.551], [5.028, 0.92, 8.62], [9.136, 9.218, 12.26], [9.854, 1.72, 9.034], [5.696, 10.062, 8.12], [9.309, 6.097, 6.921], [1.32, 4.409, 7.532], [2.069, 6.318, 13.24], [7.078, 10.069, 21.011], [3.411, 6.048, 17.061], [1.825, 2.333, 22.777], [5.329, 3.704, 21.301], [10.144, 0.612, 17.674], [5.691, 3.213, 15.093], [3.58, 6.288, 22.404], [1.727, 8.692, 19.247], [1.828, 3.703, 21.304], [3.65, 2.209, 18.678], [8.828, 8.955, 21.304], [5.422, 8.83, 19.198], [5.331, 5.143, 22.828], [6.957, 2.362, 18.674], [0.064, 7.26, 18.704], [7.077, 7.543, 20.82], [0.08, 6.29, 22.404], [0.076, 7.542, 20.82], [8.828, 7.584, 22.777], [5.46, 6.265, 18.491], [1.638, 9.911, 17.567], [5.33, 10.393, 22.827], [1.847, 4.849, 17.559], [1.989, 1.024, 18.747], [8.778, 8.702, 19.037], [8.844, 6.03, 18.936], [1.825, 7.583, 22.779], [8.356, 1.724, 13.23], [1.828, 8.954, 21.305], [7.08, 6.289, 22.403], [3.573, 7.542, 20.821], [6.687, 8.866, 17.156], [0.078, 1.04, 22.402], [0.078, 10.067, 21.014], [0.195, 2.228, 18.676], [5.275, 3.46, 19.187], [0.221, 6.002, 17.084], [0.155, 3.525, 17.182], [0.074, 2.291, 20.818], [3.286, 8.841, 17.253], [8.838, 3.122, 19.096], [8.952, 4.895, 17.102], [7.158, 7.34, 18.686], [8.828, 10.393, 22.827], [3.572, 2.291, 20.818], [6.679, 7.795, 15.444], [0.08, 4.819, 21.014], [1.829, 10.392, 22.828], [1.859, 3.526, 19.16], [5.326, 2.334, 22.773], [1.853, 6.216, 19.018], [3.583, 7.481, 18.594], [1.831, 5.141, 22.829], [3.579, 1.04, 22.402], [8.826, 2.334, 22.773], [3.579, 4.818, 21.014], [5.326, 7.584, 22.776], [8.829, 3.705, 21.302], [5.739, 6.029, 15.48], [7.079, 1.041, 22.4], [3.578, 10.067, 21.014], [3.874, 2.099, 14.183], [3.572, 3.505, 17.093], [5.328, 8.955, 21.303], [5.176, 4.932, 16.986], [7.074, 2.294, 20.817], [7.482, 0.499, 18.146], [8.784, 9.729, 17.201], [8.83, 5.143, 22.827], [0.054, 8.645, 17.185], [7.079, 4.82, 21.012], [5.122, 0.966, 18.269], [9.502, 9.309, 14.155], [2.68, 7.459, 14.176], [8.426, 1.699, 14.387], [9.024, 4.746, 15.024], [8.488, 1.629, 15.547], [2.038, 0.594, 16.017], [4.197, 8.369, 12.227], [4.761, 2.659, 14.648], [5.067, 8.689, 14.688], [5.961, 10.075, 18.22]]}, "run_times": ["melt and quench of 2 cells with the learned potential PET-MAD, 64 runs (154 atoms): 2,190 to 4,213 s each on 4 vCPUs (AMD EPYC, Intel Xeon).", "r²SCAN relaxation, 121 runs (154 atoms): 111 to 4,008 s each on 16 vCPUs (AMD EPYC, Intel Xeon).", "HSE06 single point, 4 runs (154 atoms): 328 to 388 s each on 16 vCPUs (AMD EPYC)."]}